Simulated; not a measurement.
{"formula": "Sc3Pd2In3", "space_group": "P-62m", "property": "optical response and colour of a metal", "method": {"name": "r²SCAN", "program": "dft", "known_error": "In our tests on 21 metals, its reflectance near 633 nm missed the measured one by 4 percentage points in the median, but by 19 to 28 in copper, TiN and AuAl₂, and in an earlier test by 38 in VN."}, "notes": ["The spectrum is that of independent particles, without local fields or spin–orbit coupling. The free electrons' damping isn't calculated, but taken as 0.1 eV. The transitions between bands are smeared by 0.1 eV, and their lifetimes, which would smooth peaks and dips, are left out.", "A reflectance is a flat surface's at normal incidence, and the colour is that of its mirror reflection in daylight. They and ε are means over polarisations. The film is free-standing and has that mean ε, and the sunlight is AM1.5G. The sphere is far smaller than the wavelength, and a value for a range is a mean over photon energy.", "The lowest plasmon is taken as the first energy at which ε₁ rises through zero with an ε₂ under 2, or under 5 if that zero is sharp. The strongest peak of energy loss can lie far higher. Over 8 eV ε₁ often grazes zero, so the plasmon can be many eV wide, and another zero could have counted. Its energy hasn't been tested against measurement."], "values": {"unscreened_plasma_energy_of_free_electrons_eV": 3.91, "least_unscreened_plasma_energy_over_polarisations_eV": 2.96, "polarisation_of_plasmon_and_onset": "along c", "lowest_plasmon_eV": 12.28, "interband_onset_eV": null, "reflectance_percent": {"450 nm": 46, "550 nm": 55, "633 nm": 59, "650 nm": 59}, "permittivity_at_633_nm": {"ε1": -5.2, "ε2": 18}, "interband_ε2": {"0.5 eV": 54, "0.75 eV": 40, "1 eV": 44, "1.25 eV": 33, "1.5 eV": 28, "2 eV": 17, "3 eV": 12, "5 eV": 8.7}, "plasmonic_quality_−ε1/ε2_at_633_nm": 0.29, "colour_CIELAB": {"L*": 79, "a*": 0, "b*": 8, "C*": 8}, "sunlight_absorbed_by_an_opaque_piece_percent": 39, "daylight_through_a_10_nm_film_percent": 28, "width_of_hyperbolic_range_eV": 0.0, "absorption_of_a_small_sphere_in_water_um2_per_um3": {"400 to 700 nm": 19, "700 to 1350 nm": 4.7}, "mean_interband_ε2_from_800_to_2500_nm": 38}, "structure": {"cell": {"a": 7.452, "c": 3.374}, "sites": [["Sc", "3f", 0.4179, 0, 0], ["Pd", "2d", "1/3", "2/3", 0.5], ["In", "3g", 0.7638, 0, 0.5]], "relaxed_in": "r²SCAN", "starting_structure": "a calculated one from the Open Quantum Materials Database"}, "ground_state": {"method": "r²SCAN", "program": "dft", "energy_above_hull_meV_per_atom": 1, "magnetic_order": "none"}, "notes_on_the_results": {"notes": ["The free electrons' plasma energy is 3.91 eV (3.0 across c and 5.3 along c). The plasmon is given for light polarised along c, where the crystal conducts best. That polarisation's ε₁ first rises through zero at 2.49 eV, but with an ε₂ of 11 that is too damped to count as a plasmon. The lowest zero that is sharp, or has little loss, is the plasmon at 12.28 eV.", "For light polarised along c, the ε₂ of the transitions between bands is already over 1 at 0.3 eV, the lowest energy that is looked at, so no onset is given. A clear window, in which it stays under 1 just above the plasmon, is looked for only where the plasmon lies under 5 eV.", "The absorption of a small sphere of it in water has no strong, clear peak between 0.5 and 5 eV, but rises to 66 μm² per μm³ by 5 eV. The sphere's plasmon needs ε₁ near −3.5 and a small ε₂.", "From 2.49 eV to 3.35 eV, ε₁ is negative for one polarisation and positive for another, and that is the widest of several such stretches. But to count as hyperbolic it has to be larger in size than ε₂ in both, and no such range is 0.05 eV wide. Within that stretch it comes nearest at 3.08 eV, where ε is −1.9 + 12i across c and 1.9 + 12i along c."]}, "run_times": {"this_property": ["r²SCAN single point with independent-particle optics (8 atoms, 468 k-points, 72 empty bands, k·p interpolation between the k-points): 25 min on 4 vCPUs (AMD EPYC)."]}}